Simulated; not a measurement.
{"series": "Loss of Cl from MHCl2 as a radical, in the gas", "what_changes": "the central atom, M", "about": "These values are gathered from the members' own records, and the series may have further members that aren't given here. A pair of members is compared in the methods that have both. The methods disagree on it if two put it in opposite orders, each by more than any stated margin, and it's otherwise too close to tell if one is within that margin. Signs are counted likewise. A percentage is null where the mean size is within the margin. Agreement between methods doesn't show that they're right.", "quantities": [{"quantity": "the reaction's enthalpy at 298 K, in kJ/mol", "methods_and_checks": ["Single points, in Gaussian bases, on PBE0-D3(BJ) structures, with shared vibrational and spin–orbit terms. CCSD(T) is in a triple-zeta basis, with MP2's correction to quadruple zeta. A member may never have been made. The check that follows covers only the members that are marked as within it. On 36 measured main-group bond enthalpies (nearly all to H, halogens or alkyls, and none of them to Ga or In), ωB97M-V is off by a mean of 10 kJ/mol (3.1%), and passes the marks that were set beforehand."], "members": [{"member": "BHCl2", "ωB97M-V": 517.1, "PBE0-D3(BJ)": 504.6, "r²SCAN-D4": 498.5, "ωB97M(2)": 511.5, "CCSD(T)": 502.8}, {"member": "AlHCl2", "ωB97M-V": 499.8, "PBE0-D3(BJ)": 480.1, "r²SCAN-D4": 485.0, "ωB97M(2)": 492.8, "CCSD(T)": 490.0}, {"member": "GaHCl2", "ωB97M-V": 421.8, "PBE0-D3(BJ)": 417.0, "r²SCAN-D4": 418.0, "ωB97M(2)": 424.3, "CCSD(T)": 423.0}, {"member": "InHCl2", "ωB97M-V": 387.7, "PBE0-D3(BJ)": 378.3, "r²SCAN-D4": 378.2, "ωB97M(2)": 384.9, "CCSD(T)": 378.6}, {"member": "NHCl2", "ωB97M-V": 201.2, "PBE0-D3(BJ)": 193.9, "r²SCAN-D4": 186.6, "ωB97M(2)": 198.5, "CCSD(T)": 193.6}], "agreement": {"margin": 4.0, "all methods": {"on_each_member's_sign": {"agree": 5, "disagree": 0}, "on_each_pair's_order": {"agree": 10, "disagree": 0}}, "PBE0-D3(BJ) against ωB97M-V": {"on_each_member's_sign": {"agree": 5, "disagree": 0}, "on_each_pair's_order": {"agree": 10, "disagree": 0}, "mean_difference": -10.7, "mean_absolute_difference_as_percent_of_the_mean_size": 2.6, "mean_absolute_difference_in_changes_between_members_as_percent_of_their_mean_size": 4.7}, "r²SCAN-D4 against ωB97M-V": {"on_each_member's_sign": {"agree": 5, "disagree": 0}, "on_each_pair's_order": {"agree": 10, "disagree": 0}, "mean_difference": -12.3, "mean_absolute_difference_as_percent_of_the_mean_size": 3.0, "mean_absolute_difference_in_changes_between_members_as_percent_of_their_mean_size": 4.7}, "ωB97M(2) against ωB97M-V": {"on_each_member's_sign": {"agree": 5, "disagree": 0}, "on_each_pair's_order": {"agree": 10, "disagree": 0}, "mean_difference": -3.12, "mean_absolute_difference_as_percent_of_the_mean_size": 1.0, "mean_absolute_difference_in_changes_between_members_as_percent_of_their_mean_size": 2.9}, "CCSD(T) against ωB97M-V": {"on_each_member's_sign": {"agree": 5, "disagree": 0}, "on_each_pair's_order": {"agree": 10, "disagree": 0}, "mean_difference": -7.92, "mean_absolute_difference_as_percent_of_the_mean_size": 2.1, "mean_absolute_difference_in_changes_between_members_as_percent_of_their_mean_size": 4.5}}}, {"quantity": "the length of the bond that breaks, in Å", "methods_and_checks": ["Relaxed in PBE0-D3(BJ), in the DFT code. On 33 measured gas-phase bond lengths, PBE0-D3(BJ) is off by a mean of 0.009 Å (0.5%), and passes the marks that were set beforehand."], "members": [{"member": "BHCl2", "PBE0-D3(BJ)": 1.734}, {"member": "AlHCl2", "PBE0-D3(BJ)": 2.081}, {"member": "GaHCl2", "PBE0-D3(BJ)": 2.119}, {"member": "InHCl2", "PBE0-D3(BJ)": 2.314}, {"member": "NHCl2", "PBE0-D3(BJ)": 1.735}]}]}